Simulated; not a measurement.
{"material": "RuAl(110) on C-ended Ti₃AlC(111) (antiperovskite structure)", "family": "metal films on ceramics with which they would react", "design": {"metal": "RuAl(110)", "substrate": "Ti3AlC(111):C"}, "interface": "RuAl(110) on C-ended Ti₃AlC(111) (antiperovskite structure)", "metal_structure": "caesium chloride", "model": "A clean film on a clean face, at 0 K. It is strained to a common cell with at least six of its atoms to a layer, and never to a smaller one or a multiple of that, even where the two lattices match, so it usually meets the face at many different sites. The work of adhesion is the work to part them, or twice the metal's surface energy if that is less. The contact angle follows from it by the Young–Dupré equation.", "method": "r²SCAN+rVV10 with PAW at 450 eV, in the DFT code. The learned potential PET-MAD searched for the face's reconstruction and the film's placing, and DFT relaxed the lowest that it found, with the ceramic's lower half held and the film's outer layers rigid. There is no dipole correction. Each material's crystal and surface energy, and an insulator's band edges, were calculated once beforehand, and aren't among this design's timed runs.", "check_against_measurements": {"summary": "This method failed its check. On 45 pairs that would react, changes in the work of adhesion were 1.3 J/m² from those of liquid drops, mostly read at second hand, where 0.45 was allowed and predicting none gives 0.94. Under half of the large changes had the right sign. The drops' works were divided by 0.78, for temperature. A real drop lies on the products of its reaction, while this film lies on the unreacted crystal. The angle was not scored, and the height and any barrier are unchecked.", "properties": {}}, "warnings": ["This face's ending names its highest atoms, or an ionic crystal's highest cation, which needn't make up its whole outer plane.", "The film is perfectly ordered, and none of its elements is let gather at a face. Its contact angle is only formal."], "work_of_adhesion_J_per_m2": 4.6, "work_to_part_J_per_m2": 4.6, "work_to_part_before_sides_relax_J_per_m2": 5.35, "work_to_part_by_PET_MAD_J_per_m2": 4.23, "given_back_as_sides_relax_J_per_m2": {"film": 0.31, "ceramic": 0.43}, "contact_angle_degrees": 45, "metal_surface_energy_J_per_m2": 2.7, "ceramic_surface_energy_mean_of_both_faces_J_per_m2": 2.89, "first_layer_above_highest_ceramic_atom_angstrom": 1.31, "first_layer_to_nearest_ceramic_atom": {"Al–Ti": {"least_angstrom": 2.66, "mean_angstrom": 2.99, "film_atoms": 10, "film_atoms_near_the_least": 6, "near_means_within_angstrom": 0.35}, "Al–Al": {"least_angstrom": 2.71, "mean_angstrom": 3.45, "film_atoms": 10, "film_atoms_near_the_least": 4, "near_means_within_angstrom": 0.35}, "Al–C": {"least_angstrom": 1.96, "mean_angstrom": 2.78, "film_atoms": 10, "film_atoms_near_the_least": 4, "near_means_within_angstrom": 0.35}, "Ru–Ti": {"least_angstrom": 2.45, "mean_angstrom": 2.65, "film_atoms": 10, "film_atoms_near_the_least": 8, "near_means_within_angstrom": 0.35}, "Ru–Al": {"least_angstrom": 2.59, "mean_angstrom": 3.01, "film_atoms": 10, "film_atoms_near_the_least": 6, "near_means_within_angstrom": 0.35}, "Ru–C": {"least_angstrom": 1.94, "mean_angstrom": 2.37, "film_atoms": 10, "film_atoms_near_the_least": 8, "near_means_within_angstrom": 0.35}}, "in_the_top_angstrom_of_a_cell_of_the_bare_face": "1 C and 3 Ti", "area_angstrom2": 119.9, "film_principal_strains": [-0.0118, -0.0318], "angle_as_laid_between_film_shortest_in_plane_bond_and_face_shortest_repeat_degrees": 5.8, "k_mesh": [4, 2, 1], "crystals": ["Ti₃AlC is indexed in Pm-3m, with a = 4.160 Å, as DFT relaxed it. It started from the Materials Project's entry mp-3271, which PET-MAD relaxed first.", "RuAl is indexed in Pm-3m, with a = 2.977 Å, as DFT relaxed it. It started from the Crystallography Open Database's entry 1527371, which PET-MAD relaxed first."], "structure_relaxed_by_PET_MAD": {"cell_angstrom": [[5.884, 0.0, 0.0], [-0.0, 20.382, 0.0], [0.0, 0.0, 27.158]], "elements": ["Ti", "Ti", "Ti", "Ti", "Ti", "Ti", "Ti", "Ti", "Ti", "Ti", "Ti", "Ti", "Al", "Al", "Al", "Al", "C", "C", "C", "C", "Ti", "Ti", "Ti", "Ti", "Ti", "Ti", "Ti", "Ti", "Ti", "Ti", "Ti", "Ti", "Al", "Al", "Al", "Al", "C", "C", "C", "C", "Ti", "Ti", "Ti", "Ti", "Ti", "Ti", "Ti", "Ti", "Ti", "Ti", "Ti", "Ti", "Al", "Al", "Al", "Al", "C", "C", "C", "C", "Ti", "Ti", "Ti", "Ti", "Ti", "Ti", "Ti", "Ti", "Ti", "Ti", "Ti", "Ti", "Al", "Al", "Al", "Al", "C", "C", "C", "C", "Al", "Al", "Al", "Al", "Al", "Al", "Al", "Al", "Al", "Al", "Ru", "Ru", "Ru", "Ru", "Ru", "Ru", "Ru", "Ru", "Ru", "Ru", "Al", "Al", "Al", "Al", "Al", "Al", "Al", "Al", "Al", "Al", "Ru", "Ru", "Ru", "Ru", "Ru", "Ru", "Ru", "Ru", "Ru", "Ru", "Al", "Al", "Al", "Al", "Al", "Al", "Al", "Al", "Al", "Al", "Ru", "Ru", "Ru", "Ru", "Ru", "Ru", "Ru", "Ru", "Ru", "Ru", "Al", "Al", "Al", "Al", "Al", "Al", "Al", "Al", "Al", "Al", "Ru", "Ru", "Ru", "Ru", "Ru", "Ru", "Ru", "Ru", "Ru", "Ru"], "positions_angstrom": [[1.485, 14.445, 5.651], [4.427, 19.54, 5.651], [1.485, 4.254, 5.651], [4.427, 9.35, 5.651], [5.882, 11.871, 5.652], [2.94, 16.966, 5.652], [5.882, 1.68, 5.652], [2.94, 6.775, 5.652], [4.396, 14.445, 5.651], [1.454, 19.54, 5.651], [4.396, 4.254, 5.651], [1.454, 9.35, 5.651], [2.941, 11.889, 5.5], [5.883, 16.984, 5.5], [2.941, 1.698, 5.5], [5.883, 6.793, 5.5], [5.883, 13.588, 6.771], [2.941, 18.683, 6.771], [5.883, 3.397, 6.771], [2.941, 8.492, 6.771], [4.416, 12.74, 7.993], [1.474, 17.835, 7.993], [4.416, 2.549, 7.993], [1.474, 7.644, 7.993], [2.942, 10.188, 7.992], [0.0, 15.284, 7.992], [2.942, 20.379, 7.992], [0.0, 5.093, 7.992], [1.469, 12.74, 7.992], [4.411, 17.835, 7.992], [1.469, 2.549, 7.992], [4.411, 7.644, 7.992], [-0.0, 10.19, 7.977], [2.942, 15.285, 7.977], [-0.0, 20.381, 7.977], [2.942, 5.095, 7.977], [2.942, 11.889, 9.193], [-0.0, 16.985, 9.193], [2.942, 1.698, 9.193], [-0.0, 6.794, 9.193], [1.495, 11.036, 10.344], [4.436, 16.155, 10.448], [1.442, 0.861, 10.396], [4.498, 5.899, 10.501], [2.959, 13.592, 10.41], [0.01, 18.686, 10.346], [2.901, 3.398, 10.401], [0.032, 8.485, 10.367], [4.414, 11.032, 10.334], [1.471, 16.157, 10.446], [4.396, 0.841, 10.414], [1.536, 5.998, 10.319], [0.015, 13.616, 10.357], [2.946, 18.652, 10.391], [-0.046, 3.382, 10.378], [2.966, 8.498, 10.385], [5.902, 10.205, 11.503], [2.962, 15.28, 11.646], [5.877, -0.041, 11.628], [2.892, 5.128, 11.633], [1.471, 14.44, 12.829], [4.422, 19.302, 12.71], [1.197, 4.435, 12.632], [4.411, 9.506, 12.715], [5.907, 11.891, 12.606], [2.971, 16.825, 13.009], [5.866, 1.52, 13.016], [2.89, 6.879, 12.792], [4.476, 14.439, 12.818], [1.514, 19.351, 12.705], [4.091, 4.05, 12.919], [1.505, 9.524, 12.746], [2.971, 11.991, 12.872], [5.921, 16.925, 12.911], [2.908, 1.478, 12.829], [5.859, 7.067, 12.854], [5.921, 13.41, 13.914], [2.996, 20.059, 13.92], [5.844, 3.469, 13.924], [2.974, 8.769, 13.905], [5.944, 18.693, 15.291], [5.934, 14.677, 15.42], [5.935, 10.395, 15.254], [5.997, 6.347, 15.444], [5.962, 22.685, 15.539], [8.878, 18.588, 15.373], [8.878, 14.574, 15.313], [8.885, 10.438, 15.282], [8.912, 6.304, 15.491], [8.92, 22.801, 15.413], [7.46, 20.75, 15.114], [7.395, 16.645, 15.049], [7.377, 12.482, 14.987], [7.427, 8.318, 15.16], [7.435, 4.358, 15.111], [4.428, 20.733, 15.119], [4.471, 16.649, 15.043], [4.479, 12.484, 14.992], [4.469, 8.294, 15.106], [4.573, 4.386, 15.309], [5.952, 20.66, 17.418], [5.947, 16.608, 17.387], [5.946, 12.507, 17.347], [5.95, 8.448, 17.438], [5.98, 4.352, 17.483], [8.896, 20.661, 17.422], [8.889, 16.598, 17.357], [8.887, 12.508, 17.352], [8.899, 8.439, 17.418], [8.9, 4.359, 17.467], [7.415, 18.64, 17.386], [7.424, 14.554, 17.382], [7.42, 10.474, 17.348], [7.429, 6.393, 17.462], [7.442, 22.696, 17.447], [4.482, 18.638, 17.387], [4.465, 14.555, 17.384], [4.475, 10.474, 17.345], [4.5, 6.4, 17.468], [4.479, 22.698, 17.454], [5.954, 18.628, 19.552], [5.954, 14.552, 19.552], [5.954, 10.476, 19.552], [5.954, 6.4, 19.552], [5.954, 22.705, 19.552], [8.896, 18.628, 19.552], [8.896, 14.552, 19.552], [8.896, 10.476, 19.552], [8.896, 6.4, 19.552], [8.896, 22.705, 19.552], [7.425, 20.667, 19.553], [7.425, 16.59, 19.553], [7.425, 12.514, 19.553], [7.425, 8.438, 19.553], [7.425, 4.361, 19.553], [4.483, 20.667, 19.553], [4.483, 16.59, 19.553], [4.483, 12.514, 19.553], [4.483, 8.438, 19.553], [4.483, 4.361, 19.553], [5.954, 20.667, 21.658], [5.954, 16.59, 21.658], [5.954, 12.514, 21.658], [5.954, 8.438, 21.658], [5.954, 4.361, 21.658], [8.896, 20.667, 21.658], [8.896, 16.59, 21.658], [8.896, 12.514, 21.658], [8.896, 8.438, 21.658], [8.896, 4.361, 21.658], [7.425, 18.628, 21.658], [7.425, 14.552, 21.658], [7.425, 10.476, 21.658], [7.425, 6.4, 21.658], [7.425, 22.705, 21.658], [4.483, 18.628, 21.658], [4.483, 14.552, 21.658], [4.483, 10.476, 21.658], [4.483, 6.4, 21.658], [4.483, 22.705, 21.658]]}, "structure_relaxed_by_DFT": {"cell_angstrom": [[5.884, 0.0, 0.0], [-0.0, 20.382, 0.0], [0.0, 0.0, 27.158]], "elements": ["Ti", "Ti", "Ti", "Ti", "Ti", "Ti", "Ti", "Ti", "Ti", "Ti", "Ti", "Ti", "Al", "Al", "Al", "Al", "C", "C", "C", "C", "Ti", "Ti", "Ti", "Ti", "Ti", "Ti", "Ti", "Ti", "Ti", "Ti", "Ti", "Ti", "Al", "Al", "Al", "Al", "C", "C", "C", "C", "Ti", "Ti", "Ti", "Ti", "Ti", "Ti", "Ti", "Ti", "Ti", "Ti", "Ti", "Ti", "Al", "Al", "Al", "Al", "C", "C", "C", "C", "Ti", "Ti", "Ti", "Ti", "Ti", "Ti", "Ti", "Ti", "Ti", "Ti", "Ti", "Ti", "Al", "Al", "Al", "Al", "C", "C", "C", "C", "Al", "Al", "Al", "Al", "Al", "Al", "Al", "Al", "Al", "Al", "Ru", "Ru", "Ru", "Ru", "Ru", "Ru", "Ru", "Ru", "Ru", "Ru", "Al", "Al", "Al", "Al", "Al", "Al", "Al", "Al", "Al", "Al", "Ru", "Ru", "Ru", "Ru", "Ru", "Ru", "Ru", "Ru", "Ru", "Ru", "Al", "Al", "Al", "Al", "Al", "Al", "Al", "Al", "Al", "Al", "Ru", "Ru", "Ru", "Ru", "Ru", "Ru", "Ru", "Ru", "Ru", "Ru", "Al", "Al", "Al", "Al", "Al", "Al", "Al", "Al", "Al", "Al", "Ru", "Ru", "Ru", "Ru", "Ru", "Ru", "Ru", "Ru", "Ru", "Ru"], "positions_angstrom": [[1.485, 14.445, 5.651], [4.427, 19.54, 5.651], [1.485, 4.254, 5.651], [4.427, 9.35, 5.651], [5.882, 11.871, 5.652], [2.94, 16.966, 5.652], [5.882, 1.68, 5.652], [2.94, 6.775, 5.652], [4.396, 14.445, 5.651], [1.454, 19.54, 5.651], [4.396, 4.254, 5.651], [1.454, 9.35, 5.651], [2.941, 11.889, 5.5], [5.883, 16.984, 5.5], [2.941, 1.698, 5.5], [5.883, 6.793, 5.5], [5.883, 13.588, 6.771], [2.941, 18.683, 6.771], [5.883, 3.397, 6.771], [2.941, 8.492, 6.771], [4.416, 12.74, 7.993], [1.474, 17.835, 7.993], [4.416, 2.549, 7.993], [1.474, 7.644, 7.993], [2.942, 10.188, 7.992], [0.0, 15.284, 7.992], [2.942, 20.379, 7.992], [0.0, 5.093, 7.992], [1.469, 12.74, 7.992], [4.411, 17.835, 7.992], [1.469, 2.549, 7.992], [4.411, 7.644, 7.992], [0.0, 10.19, 7.977], [2.942, 15.285, 7.977], [0.0, 20.381, 7.977], [2.942, 5.095, 7.977], [2.942, 11.889, 9.193], [0.0, 16.985, 9.193], [2.942, 1.698, 9.193], [0.0, 6.794, 9.193], [1.505, 11.032, 10.366], [4.44, 16.144, 10.442], [1.412, 0.847, 10.378], [4.489, 5.912, 10.514], [2.969, 13.592, 10.423], [0.016, 18.688, 10.362], [2.889, 3.409, 10.404], [0.037, 8.503, 10.375], [4.437, 11.04, 10.333], [1.484, 16.14, 10.434], [4.392, 0.814, 10.418], [1.542, 6.015, 10.337], [0.021, 13.603, 10.353], [2.949, 18.644, 10.407], [-0.049, 3.377, 10.342], [2.967, 8.498, 10.378], [5.912, 10.211, 11.521], [2.975, 15.295, 11.653], [5.87, -0.047, 11.647], [2.891, 5.125, 11.642], [1.48, 14.458, 12.838], [4.455, 19.293, 12.754], [1.191, 4.427, 12.607], [4.392, 9.524, 12.699], [5.905, 11.905, 12.628], [2.988, 16.853, 13.016], [5.875, 1.538, 12.996], [2.868, 6.866, 12.822], [4.498, 14.459, 12.837], [1.537, 19.387, 12.73], [4.097, 4.08, 12.936], [1.485, 9.526, 12.801], [2.976, 12.008, 12.856], [5.948, 16.914, 12.879], [2.881, 1.526, 12.762], [5.821, 7.037, 12.86], [5.941, 13.436, 13.918], [3.032, 20.109, 13.924], [5.858, 3.412, 13.898], [2.987, 8.763, 13.928], [5.979, 18.712, 15.295], [5.964, 14.702, 15.408], [5.957, 10.409, 15.211], [6.078, 6.354, 15.468], [6.01, 22.698, 15.539], [8.91, 18.595, 15.364], [8.904, 14.62, 15.28], [8.926, 10.448, 15.288], [8.96, 6.321, 15.504], [8.958, 22.816, 15.416], [7.495, 20.75, 15.11], [7.414, 16.674, 15.034], [7.408, 12.496, 14.995], [7.478, 8.346, 15.212], [7.504, 4.378, 15.042], [4.453, 20.731, 15.127], [4.51, 16.68, 15.023], [4.491, 12.502, 15.003], [4.536, 8.293, 15.064], [4.633, 4.41, 15.302], [5.993, 20.678, 17.436], [5.981, 16.623, 17.395], [5.985, 12.529, 17.354], [5.984, 8.46, 17.455], [6.031, 4.367, 17.476], [8.932, 20.677, 17.431], [8.926, 16.616, 17.352], [8.92, 12.521, 17.362], [8.949, 8.46, 17.427], [8.946, 4.374, 17.454], [7.449, 18.658, 17.38], [7.462, 14.571, 17.364], [7.45, 10.487, 17.337], [7.481, 6.413, 17.464], [7.486, 22.712, 17.435], [4.523, 18.657, 17.379], [4.496, 14.569, 17.365], [4.522, 10.492, 17.331], [4.547, 6.413, 17.451], [4.518, 22.71, 17.438], [5.995, 18.642, 19.536], [5.995, 14.565, 19.536], [5.995, 10.489, 19.536], [5.995, 6.413, 19.536], [5.995, 22.718, 19.536], [8.937, 18.642, 19.536], [8.937, 14.565, 19.536], [8.937, 10.489, 19.536], [8.937, 6.413, 19.536], [8.937, 22.718, 19.536], [7.466, 20.68, 19.536], [7.466, 16.604, 19.536], [7.466, 12.527, 19.536], [7.466, 8.451, 19.536], [7.466, 4.374, 19.536], [4.524, 20.68, 19.536], [4.524, 16.604, 19.536], [4.524, 12.527, 19.536], [4.524, 8.451, 19.536], [4.524, 4.374, 19.536], [5.995, 20.68, 21.641], [5.995, 16.604, 21.641], [5.995, 12.527, 21.641], [5.995, 8.451, 21.641], [5.995, 4.374, 21.641], [8.937, 20.68, 21.641], [8.937, 16.604, 21.641], [8.937, 12.527, 21.641], [8.937, 8.451, 21.641], [8.937, 4.374, 21.641], [7.466, 18.642, 21.641], [7.466, 14.565, 21.641], [7.466, 10.489, 21.641], [7.466, 6.413, 21.641], [7.466, 22.718, 21.641], [4.524, 18.642, 21.641], [4.524, 14.565, 21.641], [4.524, 10.489, 21.641], [4.524, 6.413, 21.641], [4.524, 22.718, 21.641]]}, "notes_on_the_results": {"warnings": ["Relaxed from where they part, the two sides would give 4.71 J/m². The work to part is less, since a side lies lower when it's relaxed as it was first made.", "By PET-MAD's energies of known phases, these two would react, by 0.13 eV an atom. This is their contact before any new phase has grown."]}, "run_times": ["search of a film's placings with PET-MAD (160 atoms): 130 s on 16 vCPUs (AMD EPYC).", "r²SCAN+rVV10 relaxation of a slab, 5 runs (80 to 160 atoms): 96 to 1,648 s each on 16 vCPUs (Intel Xeon)."]}